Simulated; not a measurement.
{"formula": "C21H14BrClN2", "space_group": "P-1", "property": "relaxed structure and formation energy", "method": {"name": "r²SCAN+rVV10", "program": "dft", "known_error": "On molecular and organic crystals with hydrogen in our tests, none with a Hubbard U, it put 14 formation energies 0.1 eV per atom below their measured enthalpies, and made volumes 5% too small, on average. Its competing phases and elements may have used any of our builds. Put on one zero, their energies agreed within 0.13 meV per atom in nine of ten, but about one magnetic run in fifty ended in another state."}, "notes": ["The hull is built from a list of measured and predicted phases of these elements, in the same method. Most of those were relaxed by a learned potential and then loosely by DFT, which in a few left the potential's cell as it was.", "The formation energy leaves out zero-point energy, which matters with so much hydrogen.", "The cohesive energy is relative to free atoms, and not to free molecules.", "An organic compound can lie far above the hull and still keep, since its bonds change only over high barriers.", "The groups are judged by their atoms' distances, and leave out bonds to metals.", "A label such as C1 counts that element's sites, in the structure's order.", "The formation energy is relative to graphite, H₂ molecules, N₂ molecules, solid Br₂ and Cl₂ molecules.", "Our list of phases has no other structure of this formula, so none was compared.", "In a crystal of molecules, the gap in r²SCAN+rVV10 was typically 35 to 45% narrower than by G₀W₀ in our tests."], "values": {"formation_energy_eV_per_atom": 0.032, "energy_above_hull_meV_per_atom": 283, "cohesive_energy_eV_per_atom": 5.27, "band_gap_eV": 3.3, "gap_is_direct": false, "least_direct_gap_eV": 3.36, "density_g_per_cm3": 1.66, "volume_Å3_per_atom": 10.54, "magnetic_order": "none", "covalent_groups_of_non_metals_per_formula_unit": {"C21H14BrClN2": 1}, "dimensions_of_bonding": 0, "is_polar": false, "nearest_neighbours_Å": {"C–H": 1.08, "C–N": 1.34, "N–N": 1.35, "C–C": 1.38, "C–Cl": 1.74, "C–Br": 1.9}, "neighbours": {"C1, C3, C5, C7, C8, C9, C10, C12, C14, C15, C16, C17, C18 and C21": "1 H at 1.08 to 1.09 Å and 2 C at 1.38 to 1.41 Å (C–C–C 106 to 121°)", "C2, C4 and C6": "2 C at 1.38 to 1.46 Å and 1 N at 1.34 to 1.42 Å", "C11 and C13": "3 C at 1.40 to 1.46 Å", "C19": "2 C at 1.39 Å (121° apart) and 1 Cl at 1.74 Å", "C20": "2 C at 1.39 Å (121° apart) and 1 Br at 1.90 Å", "H1, H2, H3, H4, H5, H6, H7, H8, H9, H10, H11, H12, H13 and H14": "1 C at 1.08 to 1.09 Å", "N1": "1 N at 1.35 Å and 2 C at 1.37 and 1.42 Å", "N2": "1 C at 1.34 Å and 1 N at 1.35 Å (C–N–N 105°)", "Br": "1 C at 1.90 Å", "Cl": "1 C at 1.74 Å"}, "lowest_mixture_of_other_formulas": [{"formula": "C", "share_of_atoms": 0.5}, {"formula": "CH4", "space_group": "I-43m", "share_of_atoms": 0.192, "formation_energy_eV_per_atom": -0.258, "structure_is_from": "the Materials Project"}, {"formula": "NH4Br", "space_group": "P-43m", "share_of_atoms": 0.154, "formation_energy_eV_per_atom": -0.6, "structure_is_from": "the Materials Project"}, {"formula": "NH4Cl", "space_group": "P-43m", "share_of_atoms": 0.154, "formation_energy_eV_per_atom": -0.706, "structure_is_from": "the Materials Project"}], "energy_above_that_mixture_meV_per_atom": 283}, "structure": {"cell": {"a": 5.809, "b": 8.802, "c": 16.182, "alpha": 85.43, "beta": 85.9, "gamma": 87.03}, "sites": [["C", "2i", 0.0049, 0.2645, 0.3325], ["C", "2i", 0.026, 0.6347, 0.2248], ["C", "2i", 0.0442, 0.0752, 0.851], ["C", "2i", 0.0648, 0.6368, 0.7327], ["C", "2i", 0.1664, 0.8447, 0.1353], ["C", "2i", 0.1757, 0.3395, 0.3689], ["C", "2i", 0.1865, 0.2877, 0.762], ["C", "2i", 0.19, 0.6022, 0.8778], ["C", "2i", 0.2029, 0.6991, 0.1734], ["C", "2i", 0.2205, 0.142, 0.8], ["C", "2i", 0.2253, 0.6608, 0.7952], ["C", "2i", 0.2276, 0.1691, 0.4968], ["C", "2i", 0.3092, 0.2844, 0.4392], ["C", "2i", 0.3352, 0.6365, 0.9375], ["C", "2i", 0.3536, 0.1161, 0.5635], ["C", "2i", 0.352, 0.7053, 0.4825], ["C", "2i", 0.413, 0.7529, 0.7735], ["C", "2i", 0.4392, 0.2132, 0.1676], ["C", "2i", 0.4362, 0.8213, 0.4272], ["C", "2i", 0.4813, 0.2709, 0.0858], ["C", "2i", 0.4795, 0.6538, 0.5493], ["H", "2i", 0.0509, 0.8496, 0.6519], ["H", "2i", 0.0446, 0.5322, 0.8965], ["H", "2i", 0.0719, 0.9614, 0.8807], ["H", "2i", 0.0626, 0.1214, 0.4896], ["H", "2i", 0.1906, 0.6555, 0.4728], ["H", "2i", 0.3028, 0.8957, 0.0947], ["H", "2i", 0.3031, 0.5937, 1.0017], ["H", "2i", 0.322, 0.3402, 0.7215], ["H", "2i", 0.2911, 0.0265, 0.6079], ["H", "2i", 0.2942, 0.1422, 0.1853], ["H", "2i", 0.3671, 0.636, 0.1644], ["H", "2i", 0.3851, 0.0808, 0.7896], ["H", "2i", 0.4154, 0.564, 0.5932], ["H", "2i", 0.4448, 0.7981, 0.7097], ["N", "2i", 0.0638, 0.4891, 0.2677], ["N", "2i", 0.2101, 0.4768, 0.3294], ["Br", "2i", 0.2896, 0.2184, 0.0029], ["Cl", "2i", 0.2735, 0.8916, 0.3454]], "relaxed_in": "r²SCAN+rVV10", "before_relaxation": {"source": "a measured one from the Crystallography Open Database", "space_group": "P-1", "cell": {"a": 5.919, "b": 9.034, "c": 16.647, "alpha": 83.23, "beta": 87.56, "gamma": 87.19}, "sites": [["C", "2i", 0.0053, 0.2647, 0.3336], ["C", "2i", 0.0179, 0.6311, 0.2264], ["C", "2i", 0.0462, 0.0877, 0.8527], ["C", "2i", 0.0666, 0.6378, 0.7301], ["C", "2i", 0.1545, 0.8328, 0.1358], ["C", "2i", 0.1691, 0.3375, 0.3708], ["C", "2i", 0.1836, 0.2906, 0.7627], ["C", "2i", 0.1841, 0.6075, 0.8739], ["C", "2i", 0.1874, 0.6919, 0.1758], ["C", "2i", 0.2133, 0.1481, 0.803], ["C", "2i", 0.2246, 0.6603, 0.7927], ["C", "2i", 0.2296, 0.1676, 0.4965], ["C", "2i", 0.3033, 0.2813, 0.4414], ["C", "2i", 0.3254, 0.641, 0.9324], ["C", "2i", 0.3553, 0.1144, 0.5629], ["C", "2i", 0.3658, 0.7084, 0.4796], ["C", "2i", 0.4132, 0.7452, 0.7727], ["C", "2i", 0.4445, 0.2222, 0.1693], ["C", "2i", 0.4452, 0.8234, 0.4263], ["C", "2i", 0.4908, 0.274, 0.0892], ["C", "2i", 0.4915, 0.6572, 0.5464], ["H", "2i", 0.0455, 0.833, 0.6504], ["H", "2i", 0.0579, 0.548, 0.8891], ["H", "2i", 0.0677, 0.9897, 0.8797], ["H", "2i", 0.0899, 0.1246, 0.489], ["H", "2i", 0.2273, 0.6648, 0.4709], ["H", "2i", 0.2699, 0.8751, 0.1002], ["H", "2i", 0.2955, 0.6053, 0.9877], ["H", "2i", 0.3007, 0.3334, 0.728], ["H", "2i", 0.3027, 0.0351, 0.6006], ["H", "2i", 0.3158, 0.1647, 0.1842], ["H", "2i", 0.3263, 0.637, 0.1686], ["H", "2i", 0.3517, 0.0925, 0.7958], ["H", "2i", 0.437, 0.579, 0.5843], ["H", "2i", 0.4443, 0.7816, 0.7176], ["N", "2i", 0.0522, 0.4874, 0.2713], ["N", "2i", 0.1974, 0.4739, 0.3333], ["Br", "2i", 0.3021, 0.2241, 0.0079], ["Cl", "2i", 0.2839, 0.8914, 0.3436]]}}, "measured": ["Measured at 296 K: a = 5.919 Å, b = 9.034 Å, c = 16.647 Å, α = 83.23°, β = 87.56° and γ = 87.19° (Xue et al., RSC Adv., 2016; COD 7225912). The relaxed volume is 6.9% smaller. In the measured cell, the relaxed fractional coordinates put every atom but H within 0.14 Å of its measured place, and every H within 0.29 Å. A measured place of H is often rough, above all where it was found with X-rays, which hardly see H and put it too near the atom that it is bonded to."], "notes_on_the_results": {"notes": ["DFT reaches this structure both by itself and after a learned potential has taken the relaxation's first steps. No distortion of lower symmetry was looked for, except any that an order of spins or orbitals brings, so the crystal may be unstable against one.", "Its volume ends 7% smaller than in the measured structure from which it began. The calculation leaves out thermal and zero-point expansion.", "The strongest bonds, judged by their lengths, form separate C₂₁H₁₄N₂BrCl groups, and the shortest contact between those is H–H at 2.19 Å. Between atoms other than H it is C–C at 3.24 Å.", "No moments survive from a start with parallel spins.", "The band gap is indirect, from the zone-boundary point k = (0, 0.5, 0) to a point near k = (0.4, −0.3, 0.47). The least direct gap lies at a point near k = (−0.3, 0.33, 0.43). Here k is in the reciprocal axes of the conventional cell."]}, "run_times": {"relaxation_and_ground_state": ["The learned potential PET-MAD, first guess at the structure, which DFT may not use (78 atoms): 33 s on 4 vCPUs (Intel Xeon).", "r²SCAN+rVV10 single point, 2 runs (78 atoms, 12 k-points, spin-polarised): 16 to 24 s each on 16 vCPUs.", "r²SCAN+rVV10 relaxation, 4 runs (78 atoms): from 18 s (56 k-points, 2 steps) to 31 s (8 k-points, 6 steps) on 16 vCPUs, summing to 97 s.", "r²SCAN+rVV10 single point with band energies, 3 runs (78 atoms, 12 k-points): from 23 s (bands at 59 k-points) to 37 s (bands at 47 k-points) on 16 vCPUs, summing to 94 s.", "Together these used 64 vCPU-minutes."]}}